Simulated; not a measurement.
{"formula": "LiBr", "space_group": "Fm-3m", "property": "the band gap in LAK, TASK, mTASK or HLE17, semilocal stand-ins for a hybrid", "method": {"name": "a meta-GGA made for gaps, starting from the crystal as relaxed in r²SCAN", "program": "VASP 6.6.1", "settings": {"functional": "LAK"}, "run_in": "LAK", "in_general": "Each meta-GGA is self-consistent on the ground state's structure and magnetic order, without spin–orbit coupling. In our tests against measured gaps, mean errors for s–p semiconductors and wide-gap insulators were: TASK +0.1 and −0.5 eV, mTASK +0.4 and +0.5, LAK −0.2 and −2.4, HLE17 −0.3 and −1.7, and r²SCAN −0.6 and −2.5. All were low for oxides with empty d shells, and TASK averaged −0.7 in oxides and fluorides. VASP gives the levels, and our own scripts find the band edges. Any check in GPAW calls Libxc through a wrapper of our own for LAK and HLE17, and makes some of its PAW files afresh."}, "values": {"band_gap_in_LAK_in_eV": 6.32, "excess_of_the_least_direct_gap_over_the_band_gap_in_LAK_in_eV": 0}, "structure": {"cell": {"a": 5.481}, "sites": [["Li", "4a", 0, 0, 0], ["Br", "4b", 0.5, 0.5, 0.5]], "relaxed_in": "r²SCAN", "starting_structure": "a measured one from the Crystallography Open Database"}, "notes_on_the_results": {"notes": ["Band gap in LAK, by VASP, on the structure that r²SCAN gave: 6.32 eV, direct, at Γ.", "Band gap in r²SCAN itself, by our DFT code in the ground state: 5.87 eV, direct, at Γ."]}, "run_times": {"this_calculation": ["VASP, LAK ground state and band-edge search (2 atoms, 6×6×6 k-mesh): 26 s on 16 vCPUs (AMD EPYC)."]}}